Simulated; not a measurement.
{"formula": "LiNbSe2", "space_group": "P6_3/mmc", "property": "refractive index and optical absorption", "method": {"name": "r²SCAN by independent particles, moved to HSE06's gap, without excitons, local fields, phonons or spin–orbit coupling", "program": "dft", "known_error": "In our tests on 54 crystals with direct gaps over 1.2 eV, it missed the refractive index measured below the gap by 3% on average, while Abbe numbers were about a quarter too high, and absorption near the edge was often only half the measured."}, "notes": ["The onsets share the error of HSE06's gap. In our tests on 150 semiconductors to which it gave 1 to 4 eV, HSE06 missed the measured gap by 0.3 eV on average, and was up to about 1 eV too narrow in ionic ones."], "values": {"refractive_index_at_long_wavelengths": 3.5, "electronic_permittivity": 12.2, "refractive_index_at_589_nm": 4.87, "refractive_index_at_589_nm_by_polarisation": {"across c": 5.45, "along c": 3.51}, "birefringence_at_long_wavelengths": 0.771, "birefringence_at_589_nm": 1.944, "abbe_number": null, "onset_of_direct_absorption_at_1_per_μm_eV": 1.66, "onset_above_band_gap_eV": 0.65, "onset_of_direct_absorption_at_10_per_μm_eV": 1.69, "direct_absorption_at_589_nm_per_μm": 23, "efficiency_of_an_ideal_solar_cell_0.5_μm_thick_by_direct_absorption_percent": 15.3}, "structure": {"cell": {"a": 3.524, "c": 13.556}, "sites": [["Li", "2a", 0, 0, 0], ["Nb", "2b", 0, 0, 0.25], ["Se", "4f", "1/3", "2/3", 0.1277]], "relaxed_in": "r²SCAN", "starting_structure": "a calculated one from the Materials Project"}, "ground_state": {"method": "r²SCAN", "program": "dft", "energy_above_hull_meV_per_atom": 0, "magnetic_order": "none"}, "notes_on_the_results": {"notes": ["Every transition is moved up by 0.24 eV, which makes the least direct gap 1.66 eV, as in HSE06. The band gap in HSE06 is 1.01 eV, and without phonons nothing is absorbed between the two.", "The transition across r²SCAN's least direct gap, at H, is allowed: its Kane energy 2|p|²/m is 2.58 eV, as a mean over polarisations (3.9 across c and 0.00 along c). Several states lie at each end, and the Kane energy is summed over those at one end.", "Some polarisation reaches 1 per μm at 1.66 eV, and at 2.05 eV all of them do, a spread of 0.39 eV. By axis, it is first reached at 1.66 eV across c and 2.05 eV along c.", "Up to 9 eV, the mean ε₂, smoothed by 0.1 eV, has peaks of 19 at 2.3 eV, 14 at 4.5 eV, 13 at 5.3 eV and 7.5 at 8.2 eV.", "Light of 589 nm lies above the direct gap, so the index there is the real part of a complex one, which we haven't tested and which can change fast with the wavelength. The mean index doesn't rise from 656 nm to 486, where it is 4.36 and 3.52, so it has no Abbe number.", "Sunlight (AM1.5G) offers 47.6 mA/cm² above the band gap of 1.01 eV, of which a film 500 nm thick on a mirror, with no reflection at its front, absorbs 23.7 by direct transitions. With only the radiative loss of a perfect absorber with that gap, a film's efficiency would be 15.3%. With so indirect a gap a real film also absorbs with a phonon's help, as silicon does, and could be far more efficient.", "The remaining notes are on the crystal's structure and ground state.", "At its size, the gap in r²SCAN is typically 20 to 40% too narrow, by our tests, and can be under half the real one."]}, "run_times": {"this_property": ["HSE06 single point with band energies (8 atoms, 128 k-points, bands at 3 k-points): 23 s on 16 vCPUs (Intel Xeon).", "HSE06 single point (8 atoms, 128 k-points): 7 s on 16 vCPUs (AMD EPYC).", "r²SCAN single point with independent-particle optics (8 atoms, 300 k-points, 88 bands, k·p interpolation between the k-points): 32 s on 4 vCPUs (AMD EPYC).", "r²SCAN single point with independent-particle optics (8 atoms, 300 k-points, 1 k-point for the optics, 22 empty bands): 8 s on 4 vCPUs (AMD EPYC).", "Together these used 11 vCPU-minutes."]}}